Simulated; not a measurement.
{"formula": "Rb2CuHCl6", "space_group": "I4/mmm", "property": "spin–orbit splittings at the band edges", "method": {"name": "r²SCAN with spin–orbit coupling", "program": "dft", "known_error": "In our tests on 11 semiconductors with no atom heavier than tellurium, r²SCAN's split-off energies were typically 5% under the measured ones (in Carrier and Wei, arXiv:cond-mat/0403409), while its gaps are usually too narrow, and its spin splittings have had only one test against measurement (Sakano et al., arXiv:1205.3005)."}, "notes": ["The bands, and so the gap, were made self-consistent with spin–orbit coupling, with no atom moved.", "The crystal has an inversion, which with time reversal keeps every level twofold, so no band's spins are split.", "Coordinates of k are in the reciprocal axes of the conventional cell."], "caution": "The crystal's structure or ground state is in some doubt; see the notes after the results.", "structure": {"cell": {"a": 7.263, "c": 9.14}, "sites": [["Rb", "4d", 0, 0.5, 0.25], ["Cu", "2a", 0, 0, 0], ["H", "2b", 0, 0, 0.5], ["Cl", "4e", 0, 0, 0.3291], ["Cl", "8h", 0.2113, 0.2113, 0]], "relaxed_in": "r²SCAN+rVV10", "starting_structure": "a calculated one from the Alexandria database"}, "values": {"r²SCAN_gap_without_the_coupling_eV": 0.93, "r²SCAN_gap_with_the_coupling_eV": 0.9, "valence_top_at": "Γ", "conduction_bottom_at": "zone-boundary point k = (0.5, 0.5, 0.5)", "valence_spin_splitting_meV": 0, "valence_spin_splitting_coefficient_α_eV_Å": 0, "conduction_spin_splitting_meV": 0, "conduction_spin_splitting_coefficient_α_eV_Å": 0}, "ground_state": {"method": "r²SCAN+rVV10", "program": "dft", "energy_above_hull_meV_per_atom": 3, "magnetic_order": "none"}, "notes_on_the_results": {"notes": ["Without the coupling, neither edge is a threefold level that lies clear of the other bands, so no split-off energy is given.", "The remaining notes are on the crystal's structure and ground state.", "At its size, the gap in r²SCAN+rVV10 is typically 20 to 40% too narrow, by our tests, and can be under half the real one."]}, "run_times": {"this_property": ["r²SCAN single point, 2 runs (10 atoms): 11 s (75 k-points) and 14 s (192 k-points) on 4 vCPUs (Intel Xeon).", "r²SCAN single point with band energies, 2 runs (10 atoms, 5×5×5 k-mesh): 14 s (bands at 10 k-points) and 21 s (bands at 60 k-points) on 4 vCPUs (Intel Xeon).", "r²SCAN+SOC single point with band energies (10 atoms, 75 k-points, with a search for the band edges over many further k-points): 15 s on 16 vCPUs (Intel Xeon).", "Together these used 8.0 vCPU-minutes."]}}